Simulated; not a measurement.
{"formula": "MoO(PO4)", "space_group": "Pnma", "property": "effective masses", "method": {"name": "r²SCAN+U without spin–orbit coupling or phonons, as the bare bands' conductivity masses, averaged over each edge's carriers at 300 K", "program": "The DFT code and BoltzTraP2 26.3.1"}, "notes": ["A carrier's mass is the harmonic mean over directions.", "The distance to the next band is the least at one k-point, among the states within 0.1 eV of the edge.", "The moments are held in their order, which a real crystal may have lost at 300 K. Another order, even of nearly the same energy, can halve or double a heavy mass.", "These masses can depend strongly on the U, and with the same U two codes differed by a quarter in one of our tests. Real carriers in such a crystal may hop as small polarons, which are left out.", "Coordinates of k are in the reciprocal axes of the conventional cell.", "The remaining notes are on the crystal's structure and ground state.", "The gap in r²SCAN+U may be too narrow, but a U on Mo or W can also open a gap in a crystal that is really a metal.", "r²SCAN+U can choose the wrong magnetic order, or give one to a crystal that really has none.", "A U can give moments to a compound with one d electron that really has none, as it does the metal SrVO₃, and VO₂, whose ions really pair."], "caution": "Some of these results are doubtful; see the notes after them.", "structure": {"cell": {"a": 7.632, "b": 6.366, "c": 7.38}, "sites": [["Mo", "4c", 0.1717, 0.25, 0.227], ["P", "4c", 0.3765, 0.25, 0.6204], ["O", "4c", 0.0474, 0.25, 0.9901], ["O", "4c", 0.2182, 0.25, 0.4933], ["O", "4c", 0.3871, 0.25, 0.1719], ["O", "8d", 0.1289, 0.5581, 0.2456]], "relaxed_in": "r²SCAN+U (U = 2.7 eV on Mo)", "starting_structure": "a calculated one from the Alexandria database"}, "values": {"electron_mass_mₑ": 1.6, "electron_masses_by_direction_mₑ": {"along b": 1.0, "along a": 1.1, "along c": 32}, "electron_density_of_states_mass_mₑ": 2.3, "effective_density_of_conduction_states_at_300_K_per_cm3": 8.6e+19, "conduction_bottom_at": "zone-boundary point k = (0, 0.5, 0.5)", "distance_to_the_next_conduction_band_of_its_spin_eV": 0.19, "hole_mass_mₑ": 6.5, "hole_masses_by_direction_mₑ": {"along b": 3.2, "along c": 11, "along a": 16}, "hole_density_of_states_mass_mₑ": 8.0, "effective_density_of_valence_states_at_300_K_per_cm3": 5.6e+20, "valence_top_at": "near k = (0, 0, 0.33)", "distance_to_the_next_valence_band_of_its_spin_eV": 0.0}, "ground_state": {"method": "r²SCAN+U", "program": "dft", "energy_above_hull_meV_per_atom": 8, "magnetic_order": "antiferromagnetic"}, "notes_on_the_results": {"notes": ["The remaining notes are on the crystal's structure and ground state.", "The crystal lies 8 meV per atom above another structure of this formula, one from the Materials Project in space group P4/n."], "on_the_method": {"known_error": "We have no test on magnets or on bands as narrow as its holes', whose masses depend strongly on the functional and the U, and whose real carriers often hop as small polarons."}}, "run_times": {"this_property": ["r²SCAN+U single point with band energies, 5 runs (28 atoms, 120 k-points, spin-polarised): from 40 s (bands at 39 k-points) to 2.1 min (bands at 320 k-points) on 16 vCPUs (AMD EPYC), summing to 7.7 min.", "BoltzTraP2, band interpolation and Boltzmann transport (28 atoms, 8 bands, 391 irreducible k-points): 6 s on 4 vCPUs (Intel Xeon).", "Together these used 2.1 vCPU-hours."]}}